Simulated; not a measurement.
{"formula": "Li2In2GeSe6", "space_group": "Cc", "property": "the gap, split-off energies, and Rashba and valley splittings of an insulator", "method": {"name": "a study of the band edges with spin–orbit coupling, starting from the crystal as relaxed in r²SCAN+rVV10", "program": "dft", "settings": {"functional": "r2SCAN"}, "run_in": "r²SCAN with spin–orbit coupling", "as_run": ["The DFT code calculated the crystal again in r²SCAN with spin–orbit coupling, self-consistently and with no atom moved."], "in_general": "The DFT code finds the band edges self-consistently with spin–orbit coupling, on the ground state's structure. A Rashba or other linear coefficient is half the slope at which the spins' branches part, from where time reversal joins them. In r²SCAN, split-off energies lie typically 5% under the measurements in Carrier and Wei (arXiv:cond-mat/0403409). One giant Rashba splitting matches Sakano's photoemission (arXiv:1205.3005). The gaps are too narrow. The DFT code gives the levels and spins. Our own scripts take their differences and slopes, and take the crystal field out of a split-off energy by Hopfield's model."}, "notes": ["The DFT code calculated the crystal again in r²SCAN with spin–orbit coupling, self-consistently and with no atom moved."], "values": {"band_gap_with_spin–orbit_coupling_in_r²SCAN_in_eV": 1.6, "split-off_energy_of_the_valence_edge_in_r²SCAN_in_eV": null, "spin_splitting_at_the_valence_edge_in_r²SCAN_in_meV": 7, "linear_coefficient_of_the_valence_edge's_spin_splitting_in_r²SCAN_in_eV_Å": 0.15, "share_of_Rashba's_pattern_in_the_valence_edge's_spins_in_r²SCAN_in_%": 65, "share_of_the_valence_edge's_spins_on_one_axis_in_r²SCAN_in_%": 82, "overall_share_of_the_valence_edge's_spins_on_one_axis_in_r²SCAN_in_%": 71, "split-off_energy_of_the_conduction_edge_in_r²SCAN_in_eV": null, "spin_splitting_at_the_conduction_edge_in_r²SCAN_in_meV": 0, "linear_coefficient_of_the_conduction_edge's_spin_splitting_in_r²SCAN_in_eV_Å": 0.06, "share_of_Rashba's_pattern_in_the_conduction_edge's_spins_in_r²SCAN_in_%": 9, "share_of_the_conduction_edge's_spins_on_one_axis_in_r²SCAN_in_%": 59, "overall_share_of_the_conduction_edge's_spins_on_one_axis_in_r²SCAN_in_%": 59, "valley_splitting_of_the_valence_edge_in_r²SCAN_in_meV": 0}, "structure": {"cell": {"a": 12.762, "b": 7.449, "c": 12.694, "beta": 110.04}, "sites": [["Li", "4a", 0, 0.1005, 0], ["Li", "4a", 0.211, 0.2947, 0.6676], ["In", "4a", 0.0234, 0.4068, 0.3142], ["In", "4a", 0.3458, 0.0702, 0.0102], ["Ge", "4a", 0.275, 0.2336, 0.2517], ["Se", "4a", 0.0182, 0.2549, 0.4971], ["Se", "4a", 0.1965, 0.2623, 0.0577], ["Se", "4a", 0.2031, 0.9775, 0.3061], ["Se", "4a", 0.2299, 0.4859, 0.3371], ["Se", "4a", 0.3972, 0.2301, 0.6235], ["Se", "4a", 0.4684, 0.2491, 0.3031]], "relaxed_in": "r²SCAN+rVV10", "starting_structure": "a measured one from the Crystallography Open Database"}, "notes_on_the_results": {"notes": ["Band gap with the coupling: 1.60 eV, indirect, from a point near k = (0, 0.04, 0) to Γ, against 1.65 eV without it. At the conduction edge's k-point the direct gap is only 1.0 meV wider. Here k is in the reciprocal axes of the conventional cell.", "Without the coupling, neither edge is a threefold level that lies clear of the other bands, so no split-off energy is given.", "Spins at the valence edge: the band's two branches lie 6.7 meV apart. The edge lies 0.035 Å⁻¹ from Γ, where time reversal makes them meet, and 1.0 meV higher than the band there. Near Γ they part by 2αk, with a linear coefficient α of 0.15 eV Å along [2 0 1], 0.09 along [0 1 0], and next to nothing at right angles to both. The edge's offset is partly in a direction with less splitting, and parts the levels only as 0.022 Å⁻¹ would at the largest α. The spins mix Rashba's pattern with Dresselhaus's. Their component along any one axis makes up at most 82% of their squared length, with each direction of k weighted by its splitting squared. But the spin–orbit field that splits the branches keeps less to one axis than the spins do, since they follow it more fully along some axes than along others. The field's share, which is the largest α² over the sum of α² along α's three principal axes, is 71%, and counts as the overall share. Rashba's pattern makes up 65% of the spins' squared length, with the same weights.", "Spins at the conduction edge: the band's two branches lie within 1 meV of each other. Near Γ they part by 2αk, with a linear coefficient α of 0.06 eV Å roughly along [1 0 1], under 0.05 along [0 1 0], and next to nothing at right angles to both. The spins turn the opposite way to k as k goes round the point, in Dresselhaus's pattern. Their component along any one axis makes up at most 59% of their squared length, with each direction of k weighted by its splitting squared. Rashba's pattern makes up 9% of the spins' squared length, with the same weights."]}, "run_times": {"this_calculation": ["r²SCAN single point (22 atoms, 18 k-points): 15 s on 4 vCPUs (AMD EPYC).", "r²SCAN single point (22 atoms, 75 k-points): 26 s on 16 vCPUs (Intel Xeon).", "r²SCAN single point with band energies, 2 runs (22 atoms, 18 k-points): 19 s (bands at 15 k-points) and 37 s (bands at 54 k-points) on 16 vCPUs (Intel Xeon).", "r²SCAN single point with band energies (22 atoms, 18 k-points, bands at 5 k-points): 19 s on 4 vCPUs (AMD EPYC).", "r²SCAN+SOC single point with band energies (22 atoms, 18 k-points, with a search for the band edges over many further k-points): 2.0 min on 16 vCPUs (AMD EPYC).", "Together these used 57 vCPU-minutes."]}}